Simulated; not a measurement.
{"formula": "Ti2Nb2GaC3", "space_group": "P6_3/mmc", "property": "electric field gradients and quadrupole couplings", "method": {"name": "r²SCAN", "program": "dft", "known_error": "In our tests on 74 crystals, 83 quadrupole couplings of various elements lay typically 10% from the measured ones, and within 25% four times in five, though small ones can be far off."}, "notes": ["The gradients are for atoms at rest. Vzz is the tensor's principal value of largest size. A coupling is the size of eQVzz/h, for the isotope's tabulated quadrupole moment Q (Stone, IAEA, INDC(NDS)-0833, 2021). A site's number counts its element's sites in the structure's order."], "caution": "Some of these results are doubtful; see the notes after them.", "structure": {"cell": {"a": 3.123, "c": 23.55}, "sites": [["Ti", "4e", 0, 0, 0.1592], ["Nb", "4f", "1/3", "2/3", 0.0559], ["Ga", "2c", "1/3", "2/3", 0.25], ["C", "2a", 0, 0, 0], ["C", "4f", "1/3", "2/3", 0.6128]], "relaxed_in": "r²SCAN", "starting_structure": "a calculated one, made by putting other elements into a structure from the Materials Project or the Crystallography Open Database and relaxing it with the learned potential PET-OMat"}, "values": {"sites": {"Ti": {"Vzz_1e21_V_per_m2": 1.61, "asymmetry": 0.0, "isotope": "49Ti", "quadrupole_coupling_size_MHz": 9.61, "highest_NQR_line_MHz": 2.06}, "Nb": {"Vzz_1e21_V_per_m2": -1.53, "asymmetry": 0.0, "isotope": "93Nb", "quadrupole_coupling_size_MHz": 11.9, "highest_NQR_line_MHz": 1.98}, "Ga": {"Vzz_1e21_V_per_m2": -14.3, "asymmetry": 0.0, "Vzz_axis": "along c", "isotope": "69Ga", "quadrupole_coupling_size_MHz": 58.9, "highest_NQR_line_MHz": 29.5}, "C1": {"Vzz_1e21_V_per_m2": -0.23, "asymmetry": 0.0}, "C2": {"Vzz_1e21_V_per_m2": 0.17, "asymmetry": 0.0}}}, "ground_state": {"method": "r²SCAN", "program": "dft", "energy_above_hull_meV_per_atom": 35, "magnetic_order": "none"}, "notes_on_the_results": {"notes": ["By Löwdin's projections, Ga's p orbital along the axis of Vzz holds 1.04 electrons, and the two across it 0.66 each on average. These counts move charge from anions to cations, so they compare only between sites with like neighbours, and to about 0.03 electron. In our tests such counts followed large changes of a gradient, but not always those of about 10%.", "At Ti, Nb, C1 and C2, a coarser mesh of k-points may change the gradient by up to a quarter, or by 0.04 × 10²¹ V/m² where it is small."]}, "run_times": {"this_property": ["r²SCAN single point with electric field gradients, 2 runs (16 atoms): 8 s (768 k-points) and 10 s (1,200 k-points) on 16 vCPUs (AMD EPYC).", "r²SCAN single point (16 atoms, 768 k-points): 10 s on 16 vCPUs (AMD EPYC).", "Together these used 7.5 vCPU-minutes."]}}